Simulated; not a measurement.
{"formula": "Mg2ZnO3", "space_group": "Cmc2_1", "property": "point defect", "of": {"defect": "V on Mg's site"}, "method": {"name": "r²SCAN supercell at one k-point, searched from several starting structures in PBEsol, relaxed in VASP, given its energies by single points in our DFT code, corrected for its size, and set against HSE06's band edges", "program": "VASP 6.6.1 for the supercells' structures, with our DFT code for their energies, our DFT code for the band edges and the permittivity, and pydefect 0.10.1 for the correction", "known_error": "Twenty-nine levels of Ti to Cu, nearly all in tetrahedral semiconductors, were 0.2 eV from measured ones on average, but both in gaps of over 3.5 eV were 0.8 too high; formation energies were 0.5 eV off for Schottky and Frenkel pairs, nearly all in halides, and a like calculation of neutral oxygen vacancies was 0.8 eV off. All those tests but the oxygen vacancies' had VASP's energies for the supercells, and not our DFT code's. The cells weren't relaxed again in our DFT code, which would usually change the energies only slightly. A capture's relaxation and emission peak are more sensitive to that."}, "notes": ["Charges from +3 to +1 were calculated, in a supercell of 72 atoms whose images lie 9.8 Å apart. There, at one mean-value k-point, away from Γ, VASP relaxed 14 defect structures with PBEsol, and then, with r²SCAN, the best at each charge that the defect held. A relaxation stops, often at its first step in the second functional, once it is predicted to gain under 4 meV more in the first or 8 meV in the second, and that gain is counted. One that runs out of steps may have up to 50 meV left. The size correction (after Kumagai and Oba) uses a static permittivity of 6.1 to 7.3 by axis.", "Where V has a partly filled d or f shell, its levels are less sure, since r²SCAN misplaces such a shell.", "The remaining notes are on the crystal's structure and ground state.", "The gap in r²SCAN is typically 20 to 30% too narrow, by our tests."], "caution": "Some of these results are doubtful; see the notes after them.", "structure": {"cell": {"a": 9.781, "b": 5.645, "c": 5.131}, "sites": [["Mg", "8b", 0.1663, 0.168, 0], ["Zn", "4a", 0, 0.3324, 0.4979], ["O", "4a", 0, 0.3329, 0.8865], ["O", "8b", 0.1677, 0.1648, 0.3856]], "relaxed_in": "r²SCAN", "starting_structure": "a calculated one from the Alexandria database"}, "values": {"host_band_gap_eV": 4.3, "stable_charges": [3, 2, 1, 0], "further_charges_may_be_stable": true, "transition_levels": [{"charges": "+3/+2", "above_valence_band_eV": 1.16, "below_conduction_band_eV": 3.14}, {"charges": "+2/+1", "above_valence_band_eV": 2.11, "below_conduction_band_eV": 2.18}, {"charges": "+1/0", "above_valence_band_eV": null, "below_conduction_band_eV": null}], "formation_energy_with_fermi_level_at_valence_band_top_eV": {"+3": -5.94, "+2": -4.79, "+1": -2.67, "0": null}, "formation_energy_with_fermi_level_in_mid_gap_eV": -0.53, "growth_for_these_energies": {"favours_the_defect": "most", "chemical_potentials_from_elements_at_0_K_eV": {"V": -1.86, "Mg": -2.67}, "in_equilibrium_with": ["the phases into which the crystal would decompose, in its place", "elemental Zn", "solid MgO from the Materials Project", "solid ZnO from the Materials Project", "solid ZnV₂O₄ from the Materials Project"]}, "unpaired_electrons": {"+3": 0, "+2": 1, "+1": 2}, "capture_of_a_carrier": {"charge_before": 2, "captures": "electron", "zero_phonon_line_eV": 2.19, "relaxation_energy_eV": 1.12, "mean_phonon_energy_meV": 80, "huang_rhys_factor": 14.0, "classical_barrier_to_nonradiative_capture_eV": 0.25, "emission_peak_if_radiative_eV": 1.06, "emission_width_at_300_K_eV": 0.74}}, "ground_state": {"method": "r²SCAN", "program": "our DFT code", "energy_above_hull_meV_per_atom": 72, "magnetic_order": "none"}, "notes_on_the_results": {"notes": ["Aligned by the mean electrostatic potential, HSE06's valence-band top lies 0.87 eV below r²SCAN's, and its conduction-band bottom 0.26 eV above r²SCAN's, whose gap is 3.17 eV with the supercell's settings. Unless it is said below, a deep level stays put while those edges move, so its depth changes by that edge's shift.", "The formation energies and levels are from single points in our DFT code with r²SCAN, at the same k-point, on the structures that VASP relaxed: the perfect cell's and the defect's at charges of +3, +2 and +1. The elements' energies are our DFT code's too, as the chemical potentials are. The structures, the spins, the orbitals that decide which states count, the band masses and the relaxation that follows a capture are VASP's. So are r²SCAN's own gap and band edges above.", "The level (+1/0) isn't given: a further electron may well be held like the one before it, but this method can't show how deeply. It isn't known whether the defect can turn negative.", "At a charge of +3, it has 4 O at 1.74 Å, where Mg had 4 O at 1.97 Å. At a charge of +2, with one unpaired electron and 95% of the atoms' spin on one V, it has 4 O at 1.81 to 1.84 Å, where Mg had 4 O at 1.97 Å. At a charge of +1, with two unpaired electrons and 97% of the atoms' spin on one V, it has 4 O at 1.92 to 1.95 Å, where Mg had 4 O at 1.97 Å.", "These energies put the crystal 72 meV per atom above its competing phases of other formulas, so it is taken as level with them, which narrows the chemical potentials' range or fixes them.", "At a charge of +2 the defect can capture an electron from the conduction-band bottom, which frees 2.19 eV. The atoms then move, by 1.6 amu^½ Å in mass-weighted distance, and give 1.12 eV to phonons, so the emission peaks at 1.06 eV. Of that relaxation, 0.32 eV is the correction for the cell's size, mostly for the ions' polarisation beyond it. The motion and its forces are only those within the cell. By the forces that set off that motion, the phonons' mean energy is 80 meV, and so the Huang–Rhys factor is 14. That makes the band 0.71 eV wide at half its height in the cold, and 0.74 eV at 300 K. The two states' parabolas cross 0.25 eV up, which is the classical barrier to capture without light. Any error in HSE06's gap passes into these energies. Stiff modes rule the phonons' mean energy, so the Huang–Rhys factor is a lower bound. This isn't the light of a transition within V's own d or f shells, which wasn't calculated. In our tests in GaN, this method's emission peaks were 0.15 to 0.9 eV too low.", "These numbers aren't settled, and are only for information. With the Fermi level at the valence-band top, the formation energy came out at 1.51 eV or less at a charge of 0. A bound isn't a run's energy, but that of the next charge with a weakly bound carrier added.", "O₂ is taken as no richer than at 1000 K and 1 bar, and all else is at 0 K. With the Fermi level less than 2.67 eV above the valence-band top its energy is below zero, so it would form until it had pushed the Fermi level back. No growth is in equilibrium with so unstable a crystal. Its own atoms' chemical potentials are on average 0.07 eV higher than those that are used, and one element's may be many times that, which would shift the formation energies, but not the levels.", "The size correction reaches 2.8 eV, so the energy at a charge of +3 is less sure. Only the nearest neighbours are listed, so longer bonds may be left out. HSE06 often makes so wide a gap too narrow, by a few tenths of an eV or, in the widest, by over 2 eV, so levels may lie further from one edge or both than is given, and one just inside the true gap may be missed. The edges' error also passes into the formation energies of charged states, and of those with a shallow or localised carrier.", "The remaining notes are on the crystal's structure and ground state.", "Another structure of this formula, one from the Materials Project in space group P-3m1, lies 38 meV per atom below the crystal."]}, "run_times": {"this_property": ["Our DFT code, r²SCAN single point (12 atoms, 72 k-points): 8 s on 4 vCPUs (AMD EPYC).", "Our DFT code, HSE06 single point (12 atoms, 36 k-points): 18 s on 16 vCPUs (AMD EPYC).", "Our DFT code, r²SCAN single point with band energies (12 atoms, 150 k-points, bands at 4 k-points): 12 s on 4 vCPUs (AMD EPYC).", "Our DFT code, r²SCAN DFPT Γ-point phonons, permittivity and Born charges with their ground state (12 atoms, 72 k-points, further k-points of its own for the field's response): 24 s on 16 vCPUs (AMD EPYC).", "pydefect, finite-size charge corrections, 19 runs: 2 to 3 s each on 4 vCPUs (AMD EPYC), summing to 41 s.", "Our DFT code, r²SCAN single point, 4 runs (72 atoms, 1 k-point): from 21 s (charged cell) to 1.9 min (spin-polarised, charged cell) on 4 vCPUs (Intel Xeon), summing to 3.3 min.", "Its runs, timed or not, include those on the perfect crystal, and any on an element, but not those behind its hull of competing phases."]}}